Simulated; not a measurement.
{"material": "amorphous Nb₀.₈Si₀.₂O₂.₄ on Si", "family": "amorphous insulators on silicon, germanium and other cubic channels", "design": {"channel": "Si", "host": "Nb", "guest": "Si", "share": 0.2, "nitrogen": 0}, "what": "one periodic stack of amorphous Nb₀.₈Si₀.₂O₂.₄ and Si(001), with two interfaces", "formula": "Nb28O100Si95", "method": "A stack is periodic, with two abrupt interfaces on Si(001), and has no native oxide, interlayer, hydrogen or fixed charge. The insulator has just enough extra anions to take the electrons of the faces' cut bonds. The insulator was melted and quenched between the faces by the learned potential PET-MAD, with every mass set to 25 u, under restraints that keep the channel whole, its back bonds free of anions, the anions apart and the film unpolarised. Then r²SCAN relaxed it for up to about eight steps at one k-point, with the channel's inner planes held, and lined up the two sides by the potentials at their atoms. The insulator's edges are medians over 6 cells of the glass alone, which PET-MAD quenched and r²SCAN relaxed. They are from PBE0 with 1/ε∞ of exact exchange, in one snapshot of PET-MAD's zero-point and 300 K vibrations. The channel's edges are HSE06's at r²SCAN's lattice, with the valence edge raised as spin–orbit coupling raises r²SCAN's. The code is our DFT code, but for the channel's lattice and spin–orbit shift and the glass's ε∞, which are VASP's.", "check_against_measurements": {"summary": "This method failed its check, against internal photoemission from one group on 12 channels and photoemission from seven groups on silicon. Between channels, a change in the insulator's conduction edge over the channel's valence edge was 0.68 eV off (root mean square), where 0.5 was allowed and predicting no change gives 0.70. A change of insulator was 0.69 eV off for electrons, against 0.64, and 0.87 for holes, against 0.92. Without silica, both were about twice as far off as predicting no change. Against internal photoemission, the conduction edges of insulators other than silica lay 0.5 eV too low on silicon, on average, and 0.5 eV too high on germanium. Barriers for holes were 0.7 eV too high on average, and Al₂O₃'s and HfO₂'s on silicon 0.9 to 2.3 eV too high. Nine of the alloy channels weren't compared, SiGe among them. The channel's gap, which the barrier for electrons subtracts, is unchecked, as are the density, the permittivity and the bonds.", "properties": {}}, "caveats": ["The potential feels no long-range field, and it sets where the ions near the interface end up, and so the interface's dipole. Melting eight pairs again in r²SCAN moved their mean barriers by up to 0.7 eV, and the standard errors leave that out.", "A stack has a gap if r²SCAN gives it over 0.3 eV at its one k-point. The others are averaged in, and the mean is unsound if they are the majority.", "By our own rule, a cell is partly crystallised if its cations' strongest Bragg peak is over half a perfect crystal's. Glassy ones have 0.15 to 0.4 of it, and some lie between.", "The hybrid's gaps of these glasses can miss those of real films by about 2 eV either way. Silica's is 9.9 eV against a measured 8.9 (Afanas'ev and Stesmans, 2000)."], "this_stack": {"electron_barrier_ev": null, "hole_barrier_ev": null, "r2scan_gap_at_one_k_point_ev": 0.01}, "mean_of_all_stacks": {"electron_barrier_ev": null, "hole_barrier_ev": null, "percent_with_a_gap": 10.0}, "partly_crystallised": false, "strongest_bragg_peak_of_the_cations": 0.244, "mean_atom_of_the_channel_faces": {"bonds_to_insulator_anions": 2.125, "bonds_to_insulator_cations": 0.0, "bonds_along_the_face": 0.0, "share_with_under_four_bonds": 0.0}, "largest_force_left_ev_angstrom": 0.292, "quench_ps": 13.8, "structure_from_learned_potential": {"lattice_angstrom": [[10.88, 0.0, 0.0], [0.0, 10.88, 0.0], [0.0, 0.0, 35.77]], "sites_fractional": [["Si", 0.9784, 0.9875, 0.3816], ["Si", 0.2597, 0.2795, 0.3799], ["Si", 0.9775, 0.4716, 0.3804], ["Si", 0.2725, 0.7701, 0.3865], ["Si", 0.4757, 0.9776, 0.3811], ["Si", 0.7774, 0.2605, 0.3753], ["Si", 0.4985, 0.3984, 0.3999], ["Si", 0.7767, 0.7799, 0.3806], ["Si", 0.1218, 0.3784, 0.3404], ["Si", 0.3706, 0.1276, 0.3448], ["Si", 0.128, 0.8745, 0.3464], ["Si", 0.3728, 0.6302, 0.3447], ["Si", 0.6188, 0.3708, 0.3447], ["Si", 0.8819, 0.1205, 0.3389], ["Si", 0.6238, 0.8759, 0.3434], ["Si", 0.8771, 0.627, 0.3448], ["Si", 0.0034, 0.25, 0.3026], ["Si", 0.2478, 0.0007, 0.3059], ["Si", 0.0036, 0.7501, 0.306], ["Si", 0.252, 0.506, 0.3052], ["Si", 0.4981, 0.2468, 0.305], ["Si", 0.747, 0.9993, 0.3039], ["Si", 0.4991, 0.7479, 0.3055], ["Si", 0.7461, 0.5029, 0.3066], ["Si", 0.125, 0.125, 0.2661], ["Si", 0.375, 0.375, 0.2661], ["Si", 0.125, 0.625, 0.2661], ["Si", 0.375, 0.875, 0.2661], ["Si", 0.625, 0.125, 0.2661], ["Si", 0.875, 0.375, 0.2661], ["Si", 0.625, 0.625, 0.2661], ["Si", 0.875, 0.875, 0.2661], ["Si", 0.0, 0.0, 0.2281], ["Si", 0.25, 0.25, 0.2281], ["Si", 0.0, 0.5, 0.2281], ["Si", 0.25, 0.75, 0.2281], ["Si", 0.5, 0.0, 0.2281], ["Si", 0.75, 0.25, 0.2281], ["Si", 0.5, 0.5, 0.2281], ["Si", 0.75, 0.75, 0.2281], ["Si", 0.125, 0.375, 0.1901], ["Si", 0.375, 0.125, 0.1901], ["Si", 0.125, 0.875, 0.1901], ["Si", 0.375, 0.625, 0.1901], ["Si", 0.625, 0.375, 0.1901], ["Si", 0.875, 0.125, 0.1901], ["Si", 0.625, 0.875, 0.1901], ["Si", 0.875, 0.625, 0.1901], ["Si", 0.0, 0.25, 0.1521], ["Si", 0.25, 0.0, 0.1521], ["Si", 0.0, 0.75, 0.1521], ["Si", 0.25, 0.5, 0.1521], ["Si", 0.5, 0.25, 0.1521], ["Si", 0.75, 0.0, 0.1521], ["Si", 0.5, 0.75, 0.1521], ["Si", 0.75, 0.5, 0.1521], ["Si", 0.125, 0.125, 0.1141], ["Si", 0.375, 0.375, 0.1141], ["Si", 0.125, 0.625, 0.1141], ["Si", 0.375, 0.875, 0.1141], ["Si", 0.625, 0.125, 0.1141], ["Si", 0.875, 0.375, 0.1141], ["Si", 0.625, 0.625, 0.1141], ["Si", 0.875, 0.875, 0.1141], ["Si", 0.002, 0.998, 0.0746], ["Si", 0.242, 0.252, 0.078], ["Si", 0.9973, 0.5045, 0.0759], ["Si", 0.2469, 0.7489, 0.0758], ["Si", 0.4974, 0.0032, 0.0768], ["Si", 0.7508, 0.2454, 0.0749], ["Si", 0.5041, 0.4997, 0.0765], ["Si", 0.7494, 0.7483, 0.0762], ["Si", 0.1194, 0.3736, 0.0395], ["Si", 0.3592, 0.1227, 0.0417], ["Si", 0.1164, 0.8628, 0.0359], ["Si", 0.3773, 0.6237, 0.0396], ["Si", 0.6263, 0.3741, 0.0378], ["Si", 0.8726, 0.1166, 0.0353], ["Si", 0.6234, 0.8764, 0.0404], ["Si", 0.8724, 0.626, 0.0372], ["Si", 0.9735, 0.272, 0.0009], ["Si", 0.2655, 0.9759, 0.0012], ["Si", 0.971, 0.7608, 0.9902], ["Si", 0.2746, 0.4724, 0.0053], ["Si", 0.4702, 0.2634, 0.0072], ["Si", 0.7615, 0.9678, 0.9983], ["Si", 0.4818, 0.7714, 0.0033], ["Si", 0.7679, 0.4811, 0.998], ["O", 0.2974, 0.8747, 0.8707], ["O", 0.9682, 0.113, 0.6886], ["O", 0.2104, 0.7282, 0.4261], ["O", 0.6144, 0.2096, 0.827], ["O", 0.0614, 0.6349, 0.4811], ["O", 0.2183, 0.0222, 0.9596], ["O", 0.5011, 0.7403, 0.8934], ["O", 0.6383, 0.8803, 0.7653], ["O", 0.4402, 0.7935, 0.5606], ["O", 0.3774, 0.8746, 0.3968], ["O", 0.096, 0.7044, 0.8969], ["O", 0.8678, 0.3713, 0.3889], ["Si", 0.3995, 0.8388, 0.9032], ["O", 0.959, 0.4252, 0.5271], ["O", 0.1384, 0.8624, 0.4842], ["O", 0.2919, 0.2356, 0.9217], ["O", 0.7728, 0.9575, 0.514], ["Nb", 0.1337, 0.0854, 0.594], ["O", 0.2129, 0.5307, 0.9685], ["O", 0.5454, 0.5123, 0.4263], ["Nb", 0.1909, 0.3322, 0.7574], ["O", 0.2719, 0.7392, 0.725], ["O", 0.1934, 0.207, 0.7159], ["O", 0.3601, 0.0646, 0.8267], ["O", 0.2494, 0.4724, 0.8995], ["O", 0.9284, 0.6881, 0.8296], ["O", 0.0454, 0.8508, 0.958], ["Nb", 0.9483, 0.3564, 0.8681], ["Nb", 0.4367, 0.6595, 0.5235], ["Nb", 0.6055, 0.6227, 0.9227], ["O", 0.1484, 0.1066, 0.479], ["Si", 0.3071, 0.8844, 0.7244], ["Si", 0.6039, 0.1598, 0.4328], ["O", 0.1165, 0.6139, 0.6736], ["O", 0.8151, 0.5256, 0.7859], ["Nb", 0.6931, 0.0892, 0.5221], ["O", 0.7998, 0.209, 0.5439], ["O", 0.8525, 0.0253, 0.8343], ["O", 0.7941, 0.4486, 0.8586], ["O", 0.8223, 0.2411, 0.8928], ["O", 0.076, 0.243, 0.8832], ["Si", 0.5711, 0.9886, 0.7402], ["O", 0.5932, 0.2606, 0.6131], ["O", 0.9066, 0.0644, 0.7584], ["O", 0.2982, 0.6854, 0.4934], ["O", 0.1968, 0.2219, 0.4171], ["O", 0.3833, 0.8831, 0.9965], ["O", 0.6809, 0.0487, 0.7156], ["Nb", 0.6829, 0.3576, 0.6385], ["O", 0.1057, 0.9954, 0.819], ["O", 0.096, 0.236, 0.7871], ["O", 0.6293, 0.6628, 0.8173], ["Nb", 0.8885, 0.4718, 0.7409], ["O", 0.588, 0.6628, 0.4962], ["O", 0.5139, 0.0925, 0.7668], ["Si", 0.1718, 0.7233, 0.4701], ["Nb", 0.1465, 0.8574, 0.9178], ["O", 0.9961, 0.279, 0.4576], ["O", 0.5387, 0.0349, 0.4191], ["O", 0.9883, 0.4459, 0.9146], ["O", 0.3479, 0.2841, 0.775], ["O", 0.5078, 0.4889, 0.9096], ["O", 0.844, 0.8459, 0.9879], ["Si", 0.1736, 0.9889, 0.5038], ["O", 0.876, 0.8841, 0.3943], ["Nb", 0.7836, 0.601, 0.837], ["O", 0.0957, 0.0098, 0.8975], ["Nb", 0.0392, 0.4534, 0.473], ["O", 0.2021, 0.181, 0.6374], ["O", 0.5209, 0.6314, 0.7399], ["O", 0.2323, 0.9573, 0.6918], ["O", 0.4304, 0.5265, 0.5483], ["O", 0.5275, 0.2373, 0.9056], ["O", 0.8955, 0.2471, 0.8251], ["O", 0.4522, 0.9682, 0.9202], ["Nb", 0.0773, 0.6125, 0.8057], ["O", 0.0614, 0.9964, 0.6282], ["O", 0.5163, 0.1713, 0.9749], ["O", 0.7338, 0.1835, 0.4128], ["Nb", 0.6686, 0.5994, 0.4527], ["O", 0.0435, 0.2186, 0.9633], ["Nb", 0.8234, 0.1562, 0.7137], ["Nb", 0.5458, 0.7419, 0.7798], ["O", 0.5605, 0.0455, 0.5557], ["O", 0.1762, 0.7449, 0.8158], ["O", 0.1938, 0.4955, 0.783], ["O", 0.3768, 0.3707, 0.9908], ["O", 0.4124, 0.8029, 0.8026], ["O", 0.6247, 0.1476, 0.4777], ["O", 0.5178, 0.2772, 0.4264], ["Nb", 0.3876, 0.3633, 0.8953], ["O", 0.6672, 0.0386, 0.8865], ["O", 0.7067, 0.5355, 0.9598], ["O", 0.5524, 0.3687, 0.7406], ["O", 0.04, 0.5017, 0.4199], ["O", 0.3941, 0.3212, 0.8464], ["O", 0.2621, 0.9415, 0.7641], ["Nb", 0.1424, 0.1562, 0.9245], ["O", 0.4567, 0.9106, 0.7209], ["O", 0.72, 0.7232, 0.4199], ["O", 0.8026, 0.5217, 0.7035], ["O", 0.3107, 0.0214, 0.5926], ["Nb", 0.4893, 0.4807, 0.7131], ["Nb", 0.1695, 0.5917, 0.7176], ["Nb", 0.1079, 0.5575, 0.9269], ["O", 0.3513, 0.394, 0.3926], ["O", 0.8427, 0.2968, 0.7425], ["Nb", 0.2574, 0.9112, 0.8167], ["O", 0.8698, 0.373, 0.9884], ["O", 0.9998, 0.6368, 0.9645], ["O", 0.3252, 0.9837, 0.5126], ["Nb", 0.5678, 0.0911, 0.9296], ["O", 0.0173, 0.0628, 0.4192], ["O", 0.7013, 0.0264, 0.9608], ["Nb", 0.1424, 0.1013, 0.6792], ["Si", 0.0847, 0.1721, 0.4428], ["O", 0.3102, 0.4685, 0.7156], ["O", 0.7929, 0.5091, 0.4659], ["O", 0.0218, 0.6309, 0.7544], ["Nb", 0.4501, 0.1911, 0.8069], ["O", 0.0647, 0.4245, 0.726], ["O", 0.5649, 0.4607, 0.665], ["O", 0.5432, 0.7182, 0.9651], ["O", 0.1873, 0.4187, 0.484], ["O", 0.0368, 0.4732, 0.8389], ["Nb", 0.4118, 0.9618, 0.5566], ["Nb", 0.9055, 0.3263, 0.5639], ["Nb", 0.975, 0.1021, 0.803], ["O", 0.034, 0.23, 0.5827], ["O", 0.73, 0.6577, 0.888], ["Nb", 0.7486, 0.1481, 0.8558], ["O", 0.814, 0.4044, 0.6023], ["O", 0.1149, 0.0083, 0.5453], ["O", 0.2991, 0.7891, 0.9342], ["O", 0.7592, 0.2499, 0.6728]]}, "structure_after_r2scan": {"lattice_angstrom": [[10.88, 0.0, 0.0], [0.0, 10.88, 0.0], [0.0, 0.0, 35.77]], "sites_fractional": [["Si", 0.9777, 0.988, 0.3807], ["Si", 0.2613, 0.2784, 0.3774], ["Si", 0.9796, 0.4712, 0.3778], ["Si", 0.2752, 0.772, 0.3833], ["Si", 0.479, 0.978, 0.3797], ["Si", 0.7802, 0.2599, 0.3734], ["Si", 0.5013, 0.3952, 0.397], ["Si", 0.7758, 0.7803, 0.3798], ["Si", 0.1233, 0.3784, 0.3387], ["Si", 0.3731, 0.127, 0.3439], ["Si", 0.1275, 0.8762, 0.3454], ["Si", 0.3767, 0.6276, 0.3441], ["Si", 0.6221, 0.3693, 0.3428], ["Si", 0.883, 0.1193, 0.3374], ["Si", 0.6244, 0.8752, 0.3425], ["Si", 0.8772, 0.628, 0.3444], ["Si", 0.0038, 0.25, 0.3018], ["Si", 0.2487, 0.001, 0.3053], ["Si", 0.0033, 0.7507, 0.3055], ["Si", 0.2538, 0.5066, 0.3044], ["Si", 0.4989, 0.2465, 0.3043], ["Si", 0.7469, 0.9985, 0.3032], ["Si", 0.4994, 0.7478, 0.3048], ["Si", 0.748, 0.5038, 0.306], ["Si", 0.125, 0.125, 0.2661], ["Si", 0.375, 0.375, 0.2661], ["Si", 0.125, 0.625, 0.2661], ["Si", 0.375, 0.875, 0.2661], ["Si", 0.625, 0.125, 0.2661], ["Si", 0.875, 0.375, 0.2661], ["Si", 0.625, 0.625, 0.2661], ["Si", 0.875, 0.875, 0.2661], ["Si", 0.0, 0.0, 0.2281], ["Si", 0.25, 0.25, 0.2281], ["Si", 0.0, 0.5, 0.2281], ["Si", 0.25, 0.75, 0.2281], ["Si", 0.5, 0.0, 0.2281], ["Si", 0.75, 0.25, 0.2281], ["Si", 0.5, 0.5, 0.2281], ["Si", 0.75, 0.75, 0.2281], ["Si", 0.125, 0.375, 0.1901], ["Si", 0.375, 0.125, 0.1901], ["Si", 0.125, 0.875, 0.1901], ["Si", 0.375, 0.625, 0.1901], ["Si", 0.625, 0.375, 0.1901], ["Si", 0.875, 0.125, 0.1901], ["Si", 0.625, 0.875, 0.1901], ["Si", 0.875, 0.625, 0.1901], ["Si", 0.0, 0.25, 0.1521], ["Si", 0.25, 0.0, 0.1521], ["Si", 0.0, 0.75, 0.1521], ["Si", 0.25, 0.5, 0.1521], ["Si", 0.5, 0.25, 0.1521], ["Si", 0.75, 0.0, 0.1521], ["Si", 0.5, 0.75, 0.1521], ["Si", 0.75, 0.5, 0.1521], ["Si", 0.125, 0.125, 0.1141], ["Si", 0.375, 0.375, 0.1141], ["Si", 0.125, 0.625, 0.1141], ["Si", 0.375, 0.875, 0.1141], ["Si", 0.625, 0.125, 0.1141], ["Si", 0.875, 0.375, 0.1141], ["Si", 0.625, 0.625, 0.1141], ["Si", 0.875, 0.875, 0.1141], ["Si", 0.0036, 0.9982, 0.0745], ["Si", 0.2431, 0.2522, 0.0777], ["Si", 0.9983, 0.5045, 0.0756], ["Si", 0.2475, 0.7493, 0.0758], ["Si", 0.4996, 0.0022, 0.0768], ["Si", 0.7529, 0.2447, 0.0748], ["Si", 0.5064, 0.4981, 0.0765], ["Si", 0.7513, 0.747, 0.0759], ["Si", 0.1247, 0.378, 0.0384], ["Si", 0.365, 0.126, 0.0415], ["Si", 0.122, 0.8679, 0.0352], ["Si", 0.3805, 0.625, 0.0402], ["Si", 0.6298, 0.3732, 0.0372], ["Si", 0.8788, 0.1199, 0.0347], ["Si", 0.6293, 0.8796, 0.0398], ["Si", 0.8777, 0.6291, 0.0359], ["Si", 0.9813, 0.2755, 1.0], ["Si", 0.2724, 0.9815, 0.0014], ["Si", 0.98, 0.7662, 0.9921], ["Si", 0.2821, 0.4761, 0.0045], ["Si", 0.4748, 0.2643, 0.0062], ["Si", 0.7694, 0.9715, 0.998], ["Si", 0.483, 0.7754, 0.005], ["Si", 0.7744, 0.48, 0.9994], ["O", 0.3243, 0.8726, 0.8621], ["O", 0.0017, 0.1299, 0.6845], ["O", 0.2141, 0.7262, 0.4226], ["O", 0.6364, 0.2176, 0.825], ["O", 0.0695, 0.6375, 0.4779], ["O", 0.2276, 0.0283, 0.9588], ["O", 0.5251, 0.7504, 0.8922], ["O", 0.6615, 0.9016, 0.7603], ["O", 0.4454, 0.7944, 0.5568], ["O", 0.379, 0.8761, 0.3947], ["O", 0.1166, 0.7165, 0.8979], ["O", 0.8723, 0.369, 0.3868], ["Si", 0.4191, 0.8499, 0.8974], ["O", 0.9808, 0.4359, 0.5242], ["O", 0.1493, 0.865, 0.4805], ["O", 0.3088, 0.24, 0.92], ["O", 0.8222, 0.0025, 0.5122], ["Nb", 0.1512, 0.094, 0.5894], ["O", 0.2308, 0.5418, 0.9669], ["O", 0.5495, 0.5078, 0.4237], ["Nb", 0.2232, 0.3475, 0.7518], ["O", 0.3205, 0.7564, 0.7138], ["O", 0.2357, 0.2251, 0.7082], ["O", 0.382, 0.0731, 0.8207], ["O", 0.2666, 0.4763, 0.8979], ["O", 0.955, 0.709, 0.8326], ["O", 0.0545, 0.8589, 0.957], ["Nb", 0.9769, 0.3712, 0.863], ["Nb", 0.4372, 0.6544, 0.5222], ["Nb", 0.6142, 0.6316, 0.9264], ["O", 0.1569, 0.1077, 0.4761], ["Si", 0.3421, 0.9036, 0.7174], ["Si", 0.608, 0.1581, 0.431], ["O", 0.1698, 0.628, 0.662], ["O", 0.912, 0.5549, 0.7763], ["Nb", 0.7142, 0.1121, 0.5204], ["O", 0.7933, 0.2511, 0.5426], ["O", 0.8752, 0.0429, 0.8302], ["O", 0.8246, 0.4803, 0.8505], ["O", 0.8392, 0.2728, 0.8873], ["O", 0.0951, 0.2557, 0.8815], ["Si", 0.5979, 0.0133, 0.7355], ["O", 0.6399, 0.318, 0.6116], ["O", 0.9294, 0.0802, 0.7539], ["O", 0.3074, 0.6882, 0.4894], ["O", 0.1975, 0.219, 0.4139], ["O", 0.387, 0.8858, 0.9946], ["O", 0.7085, 0.0736, 0.7111], ["Nb", 0.7322, 0.4021, 0.6405], ["O", 0.1287, 0.008, 0.8126], ["O", 0.1204, 0.2465, 0.7777], ["O", 0.6768, 0.6914, 0.8166], ["Nb", 0.9448, 0.4895, 0.7281], ["O", 0.5892, 0.6474, 0.4955], ["O", 0.5397, 0.114, 0.7627], ["Si", 0.1803, 0.7255, 0.4669], ["Nb", 0.1617, 0.8728, 0.9194], ["O", 0.0034, 0.2818, 0.4562], ["O", 0.5445, 0.0314, 0.4179], ["O", 0.0017, 0.4633, 0.9101], ["O", 0.3774, 0.3025, 0.7714], ["O", 0.5225, 0.5012, 0.9082], ["O", 0.8533, 0.8523, 0.9863], ["Si", 0.1884, 0.9901, 0.5004], ["O", 0.8749, 0.8853, 0.3932], ["Nb", 0.8096, 0.6437, 0.8482], ["O", 0.1207, 0.0205, 0.8947], ["Nb", 0.0539, 0.4561, 0.4695], ["O", 0.2242, 0.1945, 0.6298], ["O", 0.5674, 0.6428, 0.7405], ["O", 0.2624, 0.9746, 0.6851], ["O", 0.4155, 0.5218, 0.5464], ["O", 0.5487, 0.2503, 0.9051], ["O", 0.9254, 0.2641, 0.8209], ["O", 0.4698, 0.9837, 0.9115], ["Nb", 0.0754, 0.6181, 0.7964], ["O", 0.0848, 0.0025, 0.6237], ["O", 0.518, 0.1722, 0.973], ["O", 0.7374, 0.1826, 0.4107], ["Nb", 0.6709, 0.5949, 0.4508], ["O", 0.0539, 0.2274, 0.9614], ["Nb", 0.8557, 0.1755, 0.7104], ["Nb", 0.5835, 0.7601, 0.7783], ["O", 0.5841, 0.0377, 0.5499], ["O", 0.1824, 0.7552, 0.8036], ["O", 0.2011, 0.5004, 0.7772], ["O", 0.3818, 0.3721, 0.9893], ["O", 0.4393, 0.8073, 0.7969], ["O", 0.6331, 0.1504, 0.4758], ["O", 0.5186, 0.2718, 0.4228], ["Nb", 0.4021, 0.3725, 0.8941], ["O", 0.6989, 0.0579, 0.8867], ["O", 0.7111, 0.5374, 0.9612], ["O", 0.5922, 0.3758, 0.7321], ["O", 0.0453, 0.502, 0.4169], ["O", 0.4127, 0.3283, 0.8454], ["O", 0.2912, 0.9482, 0.7576], ["Nb", 0.1577, 0.1662, 0.9236], ["O", 0.4877, 0.9419, 0.7126], ["O", 0.7175, 0.725, 0.4191], ["O", 0.8463, 0.5288, 0.6907], ["O", 0.332, 0.0327, 0.5862], ["Nb", 0.528, 0.5004, 0.7104], ["Nb", 0.2142, 0.6121, 0.7071], ["Nb", 0.1191, 0.5709, 0.9271], ["O", 0.3536, 0.3922, 0.39], ["O", 0.8859, 0.3198, 0.7364], ["Nb", 0.2746, 0.9074, 0.81], ["O", 0.8766, 0.3751, 0.9866], ["O", 0.014, 0.6463, 0.9634], ["O", 0.3414, 0.9859, 0.5074], ["Nb", 0.5829, 0.1023, 0.9283], ["O", 0.0157, 0.0636, 0.4183], ["O", 0.7105, 0.0314, 0.9602], ["Nb", 0.1732, 0.1196, 0.6742], ["Si", 0.0879, 0.1721, 0.4409], ["O", 0.3513, 0.4855, 0.7122], ["O", 0.7983, 0.5065, 0.4617], ["O", 0.0697, 0.6505, 0.7381], ["Nb", 0.4703, 0.2015, 0.8047], ["O", 0.1098, 0.4355, 0.7128], ["O", 0.6034, 0.505, 0.6629], ["O", 0.5418, 0.7189, 0.9662], ["O", 0.205, 0.4237, 0.4768], ["O", 0.0667, 0.4889, 0.8349], ["Nb", 0.4293, 0.9641, 0.5513], ["Nb", 0.9226, 0.3456, 0.5621], ["Nb", 0.001, 0.116, 0.7987], ["O", 0.0397, 0.2301, 0.5772], ["O", 0.7584, 0.6802, 0.8972], ["Nb", 0.7719, 0.1629, 0.8536], ["O", 0.861, 0.4388, 0.6019], ["O", 0.1336, 0.008, 0.5422], ["O", 0.3198, 0.807, 0.9293], ["O", 0.798, 0.2717, 0.6687]]}, "definitions": "The barrier for holes is the channel's valence edge less the insulator's, and that for electrons is the insulator's conduction edge less the channel's. By our own rule, the glass's valence edge passes over one filled level for every 20 anions, which in oxides usually puts it 0.2 to 0.7 eV under the highest, and with nitrogen can put it further. Its conduction edge passes over up to as many empty levels that are spread over fewer than ten atoms.", "notes_on_the_results": {"why_null": "Most of this design's stacks have no gap, so charge can cross their interfaces and pin the line-up. The mean barriers are left null, as are those of each stack with no gap."}, "run_times": ["r²SCAN and HSE06 on the channel's crystal in our DFT code (8 atoms): 26 s on 16 vCPUs (Intel Xeon).", "melt, quench and vibrations of the glass with PET-MAD, 6 runs (102 atoms): 1,927 to 2,257 s each on 4 vCPUs (AMD EPYC).", "r²SCAN relaxation of the glass in our DFT code, 6 runs (102 atoms): 293 to 1,144 s each on 16 vCPUs (AMD EPYC, Intel Xeon).", "levels of the glass in our DFT code, once with HSE06 and twice with dielectric-dependent PBE0, 6 runs (102 atoms): 356 to 1,213 s each on 16 vCPUs (AMD EPYC, Intel Xeon).", "melt and quench of the insulator on the channel with PET-MAD, 10 runs (223 atoms): 582 to 1,445 s each on 16 vCPUs (AMD EPYC, Intel Xeon).", "r²SCAN relaxation of the stack in our DFT code, 10 runs (223 atoms): 152 to 342 s each on 16 vCPUs (AMD EPYC, Intel Xeon)."]}